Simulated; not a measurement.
{"formula": "MnRhCu2", "space_group": "P4/mmm", "property": "plasma frequency and Fermi velocity", "method": {"name": "r²SCAN", "program": "The DFT code and BoltzTraP2 26.3.1", "known_error": "In our tests on 28 metals, its plasma frequencies missed the measured ones by 13% in the median and were mostly too high, most of all in the magnets Fe and FeSn, at 1.7 and 2.6 times the measured."}, "notes": ["BoltzTraP2 interpolated the bands from 476 irreducible k-points. The sums over the Fermi surface are at 300 K, without spin–orbit coupling. The plasma frequency is Drude's, unscreened. All electrons are taken to have one mean free path λ, which isn't calculated. Correlations that make electrons heavier are left out.", "These are the figures of the magnetic order that is given, and can change much with that order.", "The remaining notes are on the crystal's structure and ground state.", "r²SCAN can give a metal moments that are too large, or that the real one lacks, and can choose the wrong order."], "values": {"plasma_frequency_eV": 4.67, "rms_fermi_velocity_1e5_m_per_s": 5.22, "resistivity_times_mean_free_path_1e-16_ohm_m2": 12.5, "lowest_plasma_frequency_eV": 3.86, "highest_plasma_frequency_eV": 5.03, "resistivity_times_mean_free_path_along_best_axis_1e-16_ohm_m2": 10.8, "resistivity_times_mean_free_path_along_worst_axis_1e-16_ohm_m2": 18.1}, "structure": {"cell": {"a": 3.647, "c": 3.847}, "sites": [["Mn", "1a", 0, 0, 0], ["Rh", "1c", 0.5, 0.5, 0], ["Cu", "2e", 0, 0.5, 0.5]], "relaxed_in": "r²SCAN", "starting_structure": "a calculated one from the Alexandria database"}, "ground_state": {"method": "r²SCAN", "program": "dft", "energy_above_hull_meV_per_atom": 38, "magnetic_order": "antiferromagnetic"}, "notes_on_the_results": {"notes": ["The plasma frequency is 5.03 eV in the ab plane and 3.86 along c, with a root mean square of 4.67. On their own k-mesh, these sums have 0.39 states per eV and atom at the Fermi level.", "The resistivity times λ is 10.8 × 10⁻¹⁶ Ω m² in the ab plane and 18.1 along c, with a harmonic mean of 12.5."]}, "run_times": {"this_property": ["r²SCAN single point with band energies, 5 runs (8 atoms, 1,944 k-points, spin-polarised): from 17 s (bands at 84 k-points) to 38 s (bands at 476 k-points) on 16 vCPUs (AMD EPYC), summing to 2.2 min.", "BoltzTraP2, band interpolation and Boltzmann transport, 3 runs (8 atoms, 12 bands): from 9 s (195 irreducible k-points) to 12 s (84 irreducible k-points) on 4 vCPUs (AMD EPYC), summing to 31 s.", "Together these used 38 vCPU-minutes."]}}